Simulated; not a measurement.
{"formula": "La2ScGa2", "space_group": "C2/m", "property": "Bader charges", "method": {"name": "r²SCAN, with Bader's analysis of the density", "program": "our DFT code", "known_error": "In our tests on over 100 crystals, our DFT code's and VASP's mean charges of an element differed by 0.01 e in the median, and by about 0.3 e at most, in perchlorates, where our DFT code's match a calculation with all the electrons."}, "notes": ["Sites are numbered by element in the order of the structure's list, and are given only where an element's atoms differ by 0.05 e or more.", "A Bader charge is not an oxidation state: in a salt it's usually smaller, and in an alloy it also counts how the atoms share the space.", "Our own script averages the atoms' charges, and gives any maximum of the density on a bond between two like atoms of a non-metal or metalloid to those atoms.", "Electrons between the atoms, as in an electride, count as an atom's unless the density has a maximum there.", "The remaining notes are on the crystal's structure and ground state.", "r²SCAN can give a metal moments that are too large, or that the real one lacks, and can choose the wrong order."], "values": {"mean_charges_e": {"La": 1.13, "Sc": 1.29, "Ga": -1.78}, "charges_of_unlike_sites_e": {"La1": 1.09, "La2": 1.17, "Ga1": -1.91, "Ga2": -1.64}, "mean_basin_volumes_Å3": {"La": 28.2, "Sc": 14.7, "Ga": 32.9}}, "structure": {"cell": {"a": 12.229, "b": 4.546, "c": 11.29, "beta": 119.15}, "sites": [["La", "4i", 0.0133, 0, 0.1832], ["La", "4i", 0.1852, 0, 0.5978], ["Sc", "4i", 0.2769, 0, 0.1259], ["Ga", "4i", 0.374, 0, 0.939], ["Ga", "4i", 0.496, 0, 0.6125]], "relaxed_in": "r²SCAN", "starting_structure": "a calculated one from the Alexandria database"}, "ground_state": {"method": "r²SCAN", "program": "our DFT code", "energy_above_hull_meV_per_atom": 32, "magnetic_order": "ferromagnetic"}, "run_times": {"this_property": ["Our DFT code, r²SCAN single point with Bader charges, 2 runs (10 atoms, 384 k-points, spin-polarised): 77 s to 3.2 min each on 16 vCPUs (AMD EPYC)."]}}